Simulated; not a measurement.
{"formula": "WO(P2O7)", "space_group": "C2/m", "property": "electronic permittivity and Born charges", "method": {"name": "HSE06 perturbation theory, with the ions held, on the structure from r²SCAN+rVV10", "program": "dft", "known_error": "In our tests of HSE06 on 19 crystals without moments, the electronic permittivity was typically 2% from the measured one, and at worst 35% too low."}, "notes": ["The indices and the reflectance, at normal incidence, hold well below the gap and above the vibrations, and the polarisability is by Clausius and Mossotti's relation. A single permittivity is a mean over directions, and the single index and the reflectance follow from the mean electronic permittivity. The principal indices are listed lowest first, and the birefringence is their spread.", "Tensors have x along a and y in the plane of a and b, and a Born tensor is that of the atom at its site's listed position, with a row for each direction of the field. An element's sites are numbered in the structure's order.", "The structure's stability wasn't tested in HSE06.", "The values leave out spin–orbit coupling.", "The remaining notes are on the crystal's structure and ground state.", "The gap in r²SCAN+rVV10 is typically 20 to 30% too narrow, by our tests."], "values": {"electronic_permittivity": 3.2, "refractive_index": 1.79, "principal_refractive_indices": [1.72, 1.768, 1.872], "birefringence": 0.152, "reflectance_below_the_gap": 0.08, "electronic_polarisability_Å3_per_formula_unit": 13.5, "electronic_permittivity_tensor": [[2.98, 0, -0.05], [0, 3.5, 0], [-0.05, 0, 3.11]], "born_charges_e": [{"site": "W", "mean": 6.36, "tensor": [[5.18, 0, -0.17], [0, 7.77, 0], [-0.15, 0, 6.14]]}, {"site": "P1", "mean": 4.49, "tensor": [[3.47, 0, -0.63], [0, 5.33, 0], [-0.98, 0, 4.67]]}, {"site": "P2", "mean": 4.77, "tensor": [[3.97, 0, -0.12], [0, 5.14, 0], [0.36, 0, 5.2]]}, {"site": "O1", "mean": -1.2, "tensor": [[-2.12, 0, -0.29], [0, -0.72, 0], [-0.27, 0, -0.76]]}, {"site": "O2", "mean": -1.86, "tensor": [[-3.16, 0, -0.4], [0, -1.19, 0], [-0.6, 0, -1.24]]}, {"site": "O3", "mean": -1.37, "tensor": [[-1.46, 0, 0.02], [0, -1.4, 0], [0.1, 0, -1.26]]}, {"site": "O4", "mean": -2.15, "tensor": [[-1.28, 0, 0.74], [0, -1.11, 0], [0.56, 0, -4.06]]}, {"site": "O5", "mean": -2.27, "tensor": [[-1.3, -0.83, 0.49], [-1.35, -3.56, 1.49], [0.82, 1.29, -1.93]]}, {"site": "O6", "mean": -2.26, "tensor": [[-1.0, -0.26, -0.06], [-0.48, -3.36, -1.82], [-0.33, -1.52, -2.41]]}]}, "structure": {"cell": {"a": 15.392, "b": 5.148, "c": 6.901, "beta": 102.55}, "sites": [["W", "4i", 0.0996, 0, 0.2943], ["P", "4i", 0.3365, 0, 0.9531], ["P", "4i", 0.3406, 0, 0.3866], ["O", "4i", 0.0126, 0, 0.7554], ["O", "4i", 0.2424, 0, 0.3611], ["O", "4i", 0.24, 0, 0.8814], ["O", "4i", 0.3733, 0, 0.1872], ["O", "8j", 0.112, 0.2648, 0.1089], ["O", "8j", 0.1142, 0.2621, 0.5012]], "relaxed_in": "r²SCAN+rVV10", "starting_structure": "a calculated one from the Materials Project"}, "ground_state": {"method": "r²SCAN+rVV10", "program": "dft", "energy_above_hull_meV_per_atom": 0, "magnetic_order": "none"}, "notes_on_the_results": {"notes": ["Light that passes straight through the layers has indices of 1.767 and 1.872, which differ by 0.105."]}, "run_times": {"this_property": ["HSE06 single point (22 atoms, 16 k-points): 16 s on 16 vCPUs (AMD EPYC).", "HSE06 DFPT permittivity and Born charges with their ground state (22 atoms, 16 k-points): 4.9 min on 16 vCPUs (AMD EPYC).", "Together these used 82 vCPU-minutes."]}}